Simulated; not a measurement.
{"material": "amorphous SiO₂/largely crystalline HfO₂ with an oxide layer of 75% Lu and 25% Dy", "family": "dipole layers between amorphous silica and largely crystalline hafnia", "design": {"dopant": "Dy", "codopant": "Lu", "share": 75}, "added_cations_1e14_per_cm2": {"Dy": 1.81, "Lu": 5.44}, "method": "Learned potentials made this structure. NEP89 quenched the two films, and PET-MAD relaxed them, and then, with every mass set to 25 u, melted the middle of the stack at 5000 K, held it at 3200 K for 4.5 ps, cooled it to 1400 K in 9 ps and then to 100 K, and relaxed it. r²SCAN in our DFT code at 500 eV (PAW, Γ point, dipole correction) then relaxed it for up to 12 steps, towards 0.12 eV/Å. Atoms tagged 0 stayed where the potentials put them, and those tagged 2 moved as one body. The undoped stacks' and crystalline oxides' values were calculated beforehand in our DFT code, with the same PAW files. A threshold shift is the vacuum step of a blank, which is the same stack with a layer of HfO₂, less this stack's. The learned potential is poor for open 4f shells, so it melted Y in place of Dy, and only the DFT relaxation tells the two apart. There Dy is trivalent, with its 4f electrons held in the core, so their levels are left out of the gap.", "check_against_measurements": "This method missed its check: for six elements, differences between mean shifts were 0.32 V off, where 0.25 was allowed and predicting no change gives 0.44. That supports a large change's direction, and not its size. The other quantities are unchecked. Measured with Dy alone, in other stacks: about −0.25 V from a 1 nm cap, of which an unknown share reached the interface (Van Elshocht et al., Journal of Vacuum Science and Technology B 27, 209, 2009). No measured shift was compared for Lu.", "limits": "There is no silicon channel, gate metal or fixed charge, and the layer was put at the interface by hand. The potentials have no explicit long-range electrostatics. PET-MAD's energies favour large dipoles more than r²SCAN's do, so it probably exaggerates differences between layers. The slab's free faces can set its gap. The melt's height is fixed by an assumed volume for each oxide, which the added thickness mostly repeats.", "note": "This is one small glass. Its step scatters from glass to glass by 0.6 to 1.2 V, depending on the layer, so only the mean of many is a prediction. A state's shares are as our DFT code divides it among the atoms, and another division would give other shares.", "caution": "Some of these results are doubtful; see the notes after them.", "zero_of_the_shifts": "The blank only adds HfO₂ to HfO₂, which should shift nothing, yet its vacuum step lies 0.26 ± 0.05 V from that of the stack with no layer, for an unknown cause. So the zero of these shifts is unsure by about that much, and those from the blank were mostly more negative than the measured ones.", "threshold_shift_of_all_cells_V": {"mean": -0.384, "standard_error": 0.072, "cells": 127, "mean_from_the_stack_with_no_layer": -0.117}, "r2SCAN": {"vacuum_step_hafnia_less_silica_eV": -1.156, "slab_gap_eV": 4.309, "highest_filled_state_shares": {"Si": 0.0, "O": 0.96, "Hf": 0.04, "Lu": 0.0, "Dy": 0.0}, "lowest_empty_state_shares": {"Si": 0.0, "O": 0.4, "Hf": 0.6, "Lu": 0.0, "Dy": 0.0}, "threshold_shift_V": -0.372, "largest_force_left_eV_per_angstrom": 0.108, "dopants": {"Dy": {"effective_coordination_number": 6.41, "oxygen_bond_angstrom": 2.338, "share_of_its_oxygens_on_Si": 0.57, "share_of_its_oxygens_on_Hf": 0.71}, "Lu": {"effective_coordination_number": 5.5, "oxygen_bond_angstrom": 2.222, "share_of_its_oxygens_on_Si": 0.48, "share_of_its_oxygens_on_Hf": 0.61}}, "Si_O_Si_bridges": 39, "oxygens_on_one_Si": 19, "O_O_bonds": 0}, "structure_from_the_learned_potentials": {"cell_angstrom": [10.5, 10.5, 29.0], "elements": "Si O O O O O O O O O Si O Si O O Si Si Si O O O O Si O O O O O Si O O Si O O O Si Si O O O O O O O O Si O Si O O Si Si Si O Si Si Si Si O O Si O O Si O O O Si O O Si O O O Hf Hf Hf O O Hf Hf O O O O Hf O O O Hf O O Hf O O O Hf O O Hf Hf Hf O Hf O O O O Hf O Hf O O O Hf Hf O O O O Hf O Hf O Hf O O O O Hf O O O O O O O Hf O O O O Hf Hf Lu Lu O O O O Lu Dy Lu O Dy O O O Lu O O O Lu O", "tags": "10111111100010110000100100100100111111000100100010111111100011001100011121121111111122221112121212122121122122222111212221212212122211211121122211111111111111111111", "positions_angstrom": [[5.876, 7.85, 13.306], [1.604, 3.578, 8.582], [9.093, 1.416, 9.747], [7.962, 5.136, 11.429], [10.447, 4.158, 18.083], [7.907, 9.713, 9.883], [6.595, 0.607, 11.847], [3.917, 6.309, 10.666], [5.316, 9.355, 10.44], [5.848, 6.997, 8.945], [1.526, 3.075, 7.049], [8.261, 9.441, 5.318], [7.639, 3.807, 12.266], [1.726, 1.472, 6.984], [10.113, 6.586, 12.029], [8.273, 4.524, 15.279], [8.939, 3.014, 5.964], [4.393, 4.19, 6.991], [9.164, 0.213, 7.441], [5.529, 4.785, 5.932], [2.787, 9.894, 10.005], [5.599, 0.946, 6.146], [9.341, 0.075, 5.823], [9.725, 0.47, 12.375], [7.541, 5.536, 7.502], [2.897, 3.779, 6.385], [6.149, 3.256, 11.729], [0.413, 10.182, 5.561], [8.28, 0.438, 8.761], [9.208, 3.278, 15.839], [4.138, 5.215, 8.224], [7.196, 8.347, 5.95], [1.849, 8.912, 14.34], [6.936, 8.472, 12.186], [1.11, 7.871, 9.947], [9.694, 1.619, 11.26], [2.123, 8.7, 9.074], [4.096, 10.472, 14.842], [1.435, 9.415, 7.801], [3.192, 10.084, 5.913], [8.231, 4.339, 5.261], [0.614, 2.325, 10.857], [5.116, 2.912, 7.687], [6.744, 0.899, 8.476], [8.533, 6.751, 9.614], [7.1, 5.345, 5.942], [7.702, 2.66, 6.988], [7.386, 6.855, 8.446], [3.308, 7.693, 8.521], [7.171, 6.848, 5.262], [1.124, 3.677, 10.144], [4.304, 6.56, 9.117], [5.351, 0.07, 19.227], [4.402, 8.586, 13.179], [4.297, 10.364, 9.713], [9.254, 5.9, 10.806], [6.776, 9.643, 11.054], [1.708, 10.411, 6.545], [7.702, 8.119, 7.479], [9.097, 1.572, 5.172], [5.418, 1.733, 11.67], [3.827, 8.094, 15.741], [4.488, 10.1, 8.142], [6.295, 1.896, 7.285], [10.465, 4.908, 10.193], [2.321, 4.26, 11.053], [5.653, 8.899, 5.968], [4.717, 10.113, 6.533], [10.487, 3.394, 6.475], [4.619, 1.366, 10.293], [3.46, 9.006, 14.438], [0.056, 0.646, 15.792], [4.656, 6.032, 23.828], [2.292, 9.951, 17.685], [8.396, 7.774, 16.225], [6.095, 9.535, 22.301], [0.224, 2.284, 17.002], [0.918, 9.579, 20.208], [1.691, 1.985, 18.58], [8.603, 0.825, 19.843], [6.083, 10.133, 15.801], [9.738, 8.596, 14.833], [1.422, 6.321, 15.955], [10.021, 7.833, 17.526], [2.215, 6.034, 23.776], [0.845, 2.534, 22.296], [9.907, 9.534, 23.827], [4.98, 0.785, 22.01], [0.665, 5.826, 20.013], [3.573, 2.672, 17.763], [1.881, 7.456, 18.545], [10.229, 7.784, 22.013], [0.054, 7.837, 19.553], [4.982, 7.783, 22.014], [6.726, 1.18, 19.101], [10.231, 4.285, 22.012], [3.808, 2.092, 14.77], [2.215, 2.535, 23.769], [7.224, 7.19, 17.776], [8.761, 4.283, 23.405], [6.098, 2.534, 22.306], [9.397, 4.434, 19.848], [9.907, 6.034, 23.827], [7.399, 7.848, 19.708], [7.772, 4.122, 18.804], [4.981, 4.283, 22.013], [2.256, 0.782, 21.814], [8.905, 6.564, 19.882], [0.846, 6.035, 22.302], [2.215, 9.538, 23.774], [3.509, 4.282, 23.402], [7.466, 2.537, 23.784], [7.509, 4.28, 21.82], [4.295, 1.95, 12.799], [1.297, 5.647, 17.859], [6.151, 5.388, 18.21], [7.508, 0.79, 21.821], [2.27, 2.303, 16.022], [7.508, 7.784, 21.82], [4.656, 9.533, 23.825], [3.509, 0.782, 23.399], [5.394, 9.88, 17.698], [6.095, 6.033, 22.303], [9.039, 5.969, 15.155], [3.51, 7.782, 23.403], [7.465, 9.538, 23.774], [8.942, 9.303, 19.686], [2.259, 4.286, 21.815], [6.572, 8.377, 14.744], [8.76, 7.784, 23.404], [9.909, 2.533, 23.825], [10.229, 0.784, 22.009], [5.24, 3.638, 18.271], [5.553, 6.283, 13.33], [4.656, 2.532, 23.828], [4.209, 1.352, 19.231], [7.169, 1.071, 15.064], [2.382, 0.269, 19.514], [7.466, 6.035, 23.776], [8.782, 2.762, 11.964], [6.109, 6.275, 20.056], [2.258, 7.784, 21.819], [0.846, 9.534, 22.3], [8.761, 0.784, 23.404], [9.058, 0.167, 14.375], [1.736, 6.368, 11.201], [6.319, 9.557, 20.194], [7.896, 9.629, 16.546], [7.012, 4.634, 16.314], [9.626, 2.496, 20.39], [3.533, 5.88, 15.537], [7.164, 2.527, 17.26], [0.878, 9.241, 16.284], [9.172, 1.477, 18.007], [4.175, 4.823, 12.394], [2.785, 4.513, 17.471], [2.376, 6.168, 13.263], [3.996, 4.062, 14.502], [3.779, 8.262, 17.979], [4.59, 6.335, 17.407], [4.972, 1.898, 16.383], [7.622, 4.096, 13.844], [0.43, 6.897, 14.071], [3.987, 9.555, 19.728]]}, "structure_after_r2SCAN": {"cell_angstrom": [10.5, 10.5, 29.0], "elements": "Si O O O O O O O O O Si O Si O O Si Si Si O O O O Si O O O O O Si O O Si O O O Si Si O O O O O O O O Si O Si O O Si Si Si O Si Si Si Si O O Si O O Si O O O Si O O Si O O O Hf Hf Hf O O Hf Hf O O O O Hf O O O Hf O O Hf O O O Hf O O Hf Hf Hf O Hf O O O O Hf O Hf O O O Hf Hf O O O O Hf O Hf O Hf O O O O Hf O O O O O O O Hf O O O O Hf Hf Lu Lu O O O O Lu Dy Lu O Dy O O O Lu O O O Lu O", "tags": "10111111100010110000100100100100111111000100100010111111100011001100011121121111111122221112121212122121122122222111212221212212122211211121122211111111111111111111", "positions_angstrom": [[5.644, 7.935, 13.163], [1.604, 3.578, 8.582], [9.045, 1.486, 9.719], [7.98, 5.032, 11.084], [10.144, 4.494, 17.748], [7.921, 9.723, 9.882], [6.526, 0.602, 11.814], [3.922, 6.296, 10.64], [5.305, 9.35, 10.375], [5.848, 6.997, 8.945], [1.526, 3.075, 7.049], [8.261, 9.441, 5.318], [7.644, 3.805, 12.044], [1.726, 1.472, 6.984], [10.038, 6.592, 11.864], [8.073, 4.798, 14.95], [8.939, 3.014, 5.964], [4.393, 4.19, 6.991], [9.164, 0.213, 7.441], [5.529, 4.785, 5.932], [2.76, 9.88, 10.01], [5.599, 0.946, 6.146], [9.341, 0.075, 5.823], [9.674, 0.414, 12.26], [7.541, 5.536, 7.502], [2.897, 3.779, 6.385], [6.22, 3.232, 11.418], [0.413, 10.182, 5.561], [8.28, 0.438, 8.761], [9.03, 3.557, 15.467], [4.138, 5.215, 8.224], [7.196, 8.347, 5.95], [1.586, 9.158, 13.904], [6.834, 8.438, 12.108], [1.085, 7.856, 9.926], [9.686, 1.61, 11.222], [2.104, 8.69, 9.072], [3.873, 10.667, 14.386], [1.435, 9.415, 7.801], [3.192, 10.084, 5.913], [8.231, 4.339, 5.261], [0.62, 2.301, 10.845], [5.116, 2.912, 7.687], [6.744, 0.899, 8.476], [8.598, 6.822, 9.517], [7.1, 5.345, 5.942], [7.702, 2.66, 6.988], [7.386, 6.855, 8.446], [3.303, 7.697, 8.515], [7.171, 6.848, 5.262], [1.144, 3.649, 10.135], [4.303, 6.566, 9.098], [5.075, 0.405, 18.877], [4.187, 8.661, 12.892], [4.259, 10.348, 9.691], [9.28, 5.88, 10.636], [6.749, 9.638, 11.009], [1.708, 10.411, 6.545], [7.702, 8.119, 7.479], [9.097, 1.572, 5.172], [5.417, 1.775, 11.528], [3.416, 8.384, 15.459], [4.488, 10.1, 8.142], [6.295, 1.896, 7.285], [10.503, 4.878, 10.108], [2.335, 4.223, 11.055], [5.653, 8.899, 5.968], [4.717, 10.113, 6.533], [10.487, 3.394, 6.475], [4.575, 1.359, 10.209], [3.19, 9.199, 14.065], [-0.127, 0.811, 15.648], [4.369, 6.374, 23.441], [2.123, 10.319, 17.316], [8.109, 8.047, 15.871], [5.808, 9.877, 21.914], [-0.047, 2.554, 16.687], [0.626, 9.932, 19.819], [1.405, 2.326, 18.263], [8.311, 1.151, 19.476], [5.804, 10.462, 15.485], [9.511, 8.859, 14.576], [1.102, 6.719, 15.688], [9.686, 8.122, 17.216], [1.927, 6.376, 23.39], [0.557, 2.876, 21.909], [9.619, 9.876, 23.441], [4.693, 1.127, 21.623], [0.418, 6.196, 19.651], [3.272, 2.977, 17.391], [1.556, 7.873, 18.099], [9.942, 8.126, 21.626], [-0.244, 8.184, 19.201], [4.694, 8.125, 21.627], [6.426, 1.517, 18.753], [9.943, 4.627, 21.625], [3.471, 2.242, 14.471], [1.927, 2.876, 23.382], [6.923, 7.505, 17.42], [8.473, 4.625, 23.018], [5.81, 2.876, 21.919], [9.077, 4.758, 19.484], [9.619, 6.376, 23.44], [7.116, 8.169, 19.333], [7.45, 4.407, 18.491], [4.693, 4.625, 21.626], [1.969, 1.124, 21.427], [8.619, 6.877, 19.528], [0.558, 6.377, 21.915], [1.927, 9.88, 23.387], [3.221, 4.624, 23.015], [7.178, 2.879, 23.397], [7.221, 4.622, 21.434], [4.312, 2.249, 12.594], [1.002, 5.963, 17.555], [5.879, 5.698, 17.843], [7.221, 1.131, 21.434], [1.941, 2.565, 15.684], [7.22, 8.126, 21.433], [4.368, 9.875, 23.438], [3.221, 1.124, 23.012], [5.154, 10.165, 17.368], [5.807, 6.375, 21.916], [8.796, 6.254, 14.806], [3.222, 8.124, 23.016], [7.178, 9.879, 23.387], [8.652, 9.631, 19.332], [1.971, 4.628, 21.428], [6.238, 8.573, 14.578], [8.472, 8.125, 23.017], [9.621, 2.874, 23.438], [9.942, 1.125, 21.623], [4.959, 3.941, 17.771], [5.338, 6.376, 13.287], [4.368, 2.873, 23.441], [3.937, 1.685, 18.856], [6.902, 1.441, 14.843], [2.115, 0.594, 19.146], [7.178, 6.377, 23.389], [8.825, 2.75, 12.038], [5.814, 6.604, 19.683], [1.97, 8.126, 21.432], [0.558, 9.876, 21.913], [8.473, 1.125, 23.017], [8.844, 0.427, 14.266], [1.749, 6.334, 11.15], [6.052, 9.888, 19.826], [7.66, 9.938, 16.123], [6.825, 4.93, 15.987], [9.351, 2.82, 20.02], [3.21, 6.103, 15.192], [6.855, 2.821, 16.892], [0.768, 9.318, 16.037], [8.837, 1.804, 17.649], [4.293, 4.732, 12.25], [2.453, 4.806, 17.076], [2.193, 6.366, 13.184], [3.736, 4.205, 14.286], [3.552, 8.553, 17.664], [4.298, 6.628, 17.082], [4.633, 2.049, 16.048], [7.396, 4.316, 13.537], [0.195, 7.218, 13.781], [3.724, 9.898, 19.403]]}, "notes_on_the_results": {"known_limit": "Where our DFT code holds a lanthanide's 4f shell in the core, it uses pslibrary's PAW files with an added f projector. That projector was set by agreement with VASP, so a repeat in VASP isn't wholly independent. "}, "run_times": ["melt and quench of 2 cells with the learned potential PET-MAD, 64 runs (164 atoms): 2,667 to 5,602 s each on 4 vCPUs (AMD EPYC, Intel Xeon).", "r²SCAN relaxation in our DFT code, 127 runs (164 atoms): 112 to 2,844 s each on 16 vCPUs (AMD EPYC, Intel Xeon).", "HSE06 single point in our DFT code, 4 runs (164 atoms): 563 to 2,771 s each on 16 vCPUs (AMD EPYC, Intel Xeon)."]}